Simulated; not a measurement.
{"formula": "MgHg3Se4", "space_group": "I-42m", "property": "Seebeck coefficient against doping and temperature", "of": {"carriers": "electrons"}, "method": {"name": "Boltzmann equation at a constant relaxation time, on r²SCAN's bands with spin–orbit coupling and without rVV10", "program": "The DFT code and BoltzTraP2 26.3.1", "known_error": "In our tests on 18 doped crystals with gaps under 1 eV in r²SCAN, it missed 76 measured coefficients by 24 μV/K in the median, and nine in ten by under 100."}, "notes": ["BoltzTraP2 interpolated the bands from 141 k-points that symmetry leaves distinct, and misses further points near the edges by about 1 meV.", "The undoped values hang on the gap, and the coefficient above all on the assumption that electrons and holes have the same relaxation time. At 300 K they hold only for a perfect crystal, since a real one's defects can outnumber so few carriers.", "Each mass is that of one parabolic band with as many electrons and the same conductivity or Seebeck coefficient. Those are of the electrons alone, and count the undoped crystal's own among them.", "The values without an axis are for grains of all orientations side by side.", "While one sign of carrier conducts, the coefficient depends on how the relaxation time changes with energy, and not on its length. The second set of values has scattering in proportion to the density of states, which in doped crystals missed measurements by more, nearly always falling short, and sometimes had the wrong sign.", "Doping only moves the Fermi level in the static crystal's bands, which is crude at 10²¹ per cm³. Phonon drag and polarons are left out, and whether the crystal can be so doped or so heated isn't calculated."], "caution": "Some of these results are doubtful; see the notes after them.", "values": {"net_doping_per_cm3": [1e+18, 1e+19, 1e+20, 1e+21], "seebeck_coefficient_microvolt_per_K": {"300 K": [-126, -45, null, null], "600 K": [-176, -90, null, null], "900 K": [-130, -124, null, null]}, "seebeck_coefficient_with_scattering_by_density_of_states_microvolt_per_K": {"300 K": [-64, -6, null, null], "600 K": [-114, -21, null, null], "900 K": [-95, -43, null, null]}, "seebeck_coefficient_by_axis_microvolt_per_K": {"a": {"300 K": [-125, -45, null, null], "600 K": [-176, -90, null, null], "900 K": [-131, -123, null, null]}, "c": {"300 K": [-126, -46, null, null], "600 K": [-176, -91, null, null], "900 K": [-129, -124, null, null]}}, "conductivity_over_relaxation_time_1e18_per_ohm_m_s": {"300 K": [0.46, 2.8, null, null], "600 K": [0.51, 2.7, null, null], "900 K": [1.2, 2.6, null, null]}, "conductivity_over_relaxation_time_by_axis_1e18_per_ohm_m_s": {"a": {"300 K": [0.47, 2.9, null, null], "600 K": [0.52, 2.7, null, null], "900 K": [1.2, 2.6, null, null]}, "c": {"300 K": [0.44, 2.7, null, null], "600 K": [0.49, 2.6, null, null], "900 K": [1.1, 2.5, null, null]}}, "undoped_seebeck_coefficient_microvolt_per_K": {"300 K": -340, "600 K": -172, "900 K": -123}, "undoped_seebeck_coefficient_with_scattering_by_density_of_states_microvolt_per_K": {"300 K": -345, "600 K": -156, "900 K": -103}, "undoped_seebeck_coefficient_by_axis_microvolt_per_K": {"a": {"300 K": -341, "600 K": -173, "900 K": -124}, "c": {"300 K": -337, "600 K": -170, "900 K": -121}}, "undoped_conductivity_over_relaxation_time_1e18_per_ohm_m_s": {"300 K": 0.013, "600 K": 0.31, "900 K": 1.1}, "undoped_conductivity_over_relaxation_time_by_axis_1e18_per_ohm_m_s": {"a": {"300 K": 0.013, "600 K": 0.32, "900 K": 1.1}, "c": {"300 K": 0.012, "600 K": 0.3, "900 K": 1.0}}, "undoped_carriers_of_each_sign_per_cm3": {"300 K": 2.1e+16, "600 K": 7.4e+17, "900 K": 3.4e+18}, "fermi_level_above_the_conduction_band_bottom_eV": {"300 K": [0.07, 0.25, null, null], "600 K": [0.05, 0.23, null, null], "900 K": [0.09, 0.21, null, null]}, "conductivity_mass_in_electron_masses": {"300 K": [0.061, 0.1, null, null], "600 K": [0.075, 0.11, null, null], "900 K": [0.099, 0.12, null, null]}, "seebeck_mass_in_electron_masses": {"300 K": [0.048, 0.071, null, null], "600 K": [0.056, 0.074, null, null], "900 K": [0.07, 0.08, null, null]}, "highest_power_factor_over_relaxation_time_1e10_W_per_m_K2_s": {"300 K": 0.73, "600 K": 2.2, "900 K": 4.3}, "doping_at_that_power_factor_per_cm3": {"300 K": 1e+18, "600 K": 7e+18, "900 K": 3e+19}, "seebeck_coefficient_at_that_power_factor_microvolt_per_K": {"300 K": -126, "600 K": -105, "900 K": -86}, "with_a_coefficient_of_at_least_100_microvolt_per_K": {"highest_power_factor_over_relaxation_time_1e10_W_per_m_K2_s": {"900 K": 4.3}, "doping_at_that_power_factor_per_cm3": {"900 K": 2e+19}, "seebeck_coefficient_at_that_power_factor_microvolt_per_K": {"900 K": -101}}, "gap_of_these_bands_eV": 0.25}, "structure": {"cell": {"a": 6.089, "c": 12.171}, "sites": [["Mg", "2a", 0, 0, 0], ["Hg", "2b", 0, 0, 0.5], ["Hg", "4d", 0, 0.5, 0.25], ["Se", "8i", 0.2431, 0.2431, 0.1218]], "relaxed_in": "r²SCAN+rVV10", "starting_structure": "a calculated one from the Alexandria database"}, "ground_state": {"method": "r²SCAN+rVV10", "program": "dft", "energy_above_hull_meV_per_atom": 36, "magnetic_order": "none"}, "notes_on_the_results": {"notes": ["The undoped crystal's own electrons and holes change the coefficient by 10 μV/K or more up to 10¹⁸ per cm³ at 600 K and up to 10¹⁸ at 900 K, and the second set's often at heavier doping and lower temperature too. Those values hang on the gap, and on giving electrons and holes the same relaxation time. r²SCAN usually makes a gap too narrow. HSE06 gives these bands a gap of 0.69 eV.", "The bands have a gap of 0.25 eV, against a gap of 0.34 eV without spin–orbit coupling.", "Within 0.3 eV of their bottom, the conduction bands have minima at Γ (one valley).", "A null Seebeck coefficient at one doping is where the Fermi level would lie over 0.5 eV beyond the gap, which wasn't calculated.", "The highest power factor is sought among the dopings of 10¹⁷ to 10²¹ per cm³ that give the coefficient the carriers' own sign, and leave the Fermi level within 0.5 eV of the gap. At 900 K its coefficient is under 100 μV/K in size, so the carriers' own conduction of heat would leave a poor thermoelectric.", "The remaining notes are on the crystal's structure and ground state.", "In r²SCAN+rVV10, a gap as narrow as this crystal's is often half the real one, or less."]}, "run_times": {"this_property": ["r²SCAN single point, 2 runs (8 atoms): 8 s (75 k-points) and 12 s (200 k-points) on 4 vCPUs (AMD EPYC).", "r²SCAN single point with band energies, 3 runs (8 atoms, 5×5×5 k-mesh): from 8 s (bands at 3 k-points) to 18 s (bands at 70 k-points) on 4 vCPUs (AMD EPYC), summing to 35 s.", "r²SCAN+SOC single point with band energies, 4 runs (8 atoms, 75 k-points): from 11 s (bands at 12 k-points) to 26 s (bands at 76 k-points) on 16 vCPUs (AMD EPYC), summing to 79 s.", "BoltzTraP2, band interpolation and Boltzmann transport (8 atoms, 12 bands, 141 irreducible k-points): 10 s on 4 vCPUs (AMD EPYC).", "BoltzTraP2, band interpolation and search for valleys (8 atoms, 12 bands, 141 irreducible k-points): 10 s on 4 vCPUs (AMD EPYC).", "Together these used 26 vCPU-minutes."]}}